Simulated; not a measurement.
{"material": "amorphous Ti₀.₆Al₀.₄O₁.₈ on monolayer MoS₂", "family": "amorphous insulators on monolayer channels", "design": {"channel": "MoS2", "host": "Ti", "guest": "Al", "share": 0.4, "nitrogen": 0}, "what": "one cell of amorphous Ti₀.₆Al₀.₄O₁.₈", "formula": "Al16Ti24O72", "method": "Quenched from the melt with the learned potential PET-MAD, which also gave the vibrations, and relaxed with its cell in r²SCAN (our DFT code). The gap with vibrations is from one snapshot, so its difference from the gap at rest is noisy. A gap is at Γ. It passes over one filled level for every 20 anions, and up to as many empty ones that are spread over fewer than ten atoms. The optical permittivity is from r²SCAN in VASP.", "check_against_measurements": {"summary": "This method failed its check, against 20 barriers for holes by photoemission on MoS₂ and WS₂ of one or more layers. A change of insulator was 1.31 eV off (root mean square), where 0.5 was allowed and predicting no change gives 1.28. The values were 1.0 eV off, and the worst, one each of TiO₂ and ZnO, 2.5 eV. Three changes of channel on silica were 0.95 eV off, against 0.57. Six conduction edges by internal photoemission were from 0.4 eV too low to 1.4 eV too high. These figures are from before hydrogen was tethered to the anions in the melt. The channel's gap, which the barrier for electrons subtracts, is unchecked, as are the density, the permittivity and the bonds.", "properties": {}}, "caveats": ["By our own rule, a cell is partly crystallised if its cations' strongest Bragg peak is over half a perfect crystal's. Glassy ones have 0.15 to 0.4 of it, and some lie between.", "The hybrid's gaps of these glasses can miss those of real films by about 2 eV either way. Silica's is 9.9 eV against a measured 8.9 (Afanas'ev and Stesmans, 2000)."], "quench_ps": 14.7, "partly_crystallised": false, "density_g_cm3": 3.367, "optical_permittivity_zz": 4.133, "gap_ev": {"r2scan": 3.431, "hse06": 4.635, "dielectric_dependent_pbe0": 5.328, "dielectric_dependent_pbe0_with_vibrations": 4.997}, "cations": {"Al": {"anions_around": 4.625, "median_bond_angstrom": 1.82}, "Ti": {"anions_around": 5.333, "median_bond_angstrom": 1.92}}, "largest_force_left_ev_angstrom": 0.047, "structure_from_learned_potential": {"lattice_angstrom": [[11.053, 0.0, 0.0], [0.0, 11.053, 0.0], [0.0, 0.0, 11.053]], "sites_fractional": [["O", 0.4373, 0.8048, 0.3434], ["O", 0.1026, 0.648, 0.8351], ["O", 0.8771, 0.2726, 0.6249], ["O", 0.2948, 0.7226, 0.674], ["Ti", 0.1912, 0.0063, 0.8711], ["Ti", 0.7599, 0.2164, 0.1457], ["Al", 0.8094, 0.4111, 0.6655], ["Ti", 0.5663, 0.3736, 0.9925], ["O", 0.3123, 0.2802, 0.9337], ["O", 0.0399, 0.9357, 0.43], ["O", 0.167, 0.0635, 0.1824], ["Ti", 0.0873, 0.4105, 0.5411], ["O", 0.124, 0.5684, 0.5949], ["O", 0.8185, 0.8032, 0.458], ["O", 0.1652, 0.9085, 0.755], ["Ti", 0.2655, 0.3882, 0.037], ["Al", 0.8489, 0.1188, 0.6382], ["O", 0.5663, 0.6257, 0.3064], ["O", 0.2407, 0.8869, 0.999], ["Al", 0.9468, 0.3477, 0.9299], ["O", 0.2139, 0.1537, 0.7659], ["Al", 0.1761, 0.6541, 0.2824], ["O", 0.5298, 0.1029, 0.7358], ["Ti", 0.393, 0.1919, 0.8031], ["O", 0.3626, 0.0394, 0.893], ["O", 0.6222, 0.7124, 0.5353], ["Ti", 0.0764, 0.5738, 0.9991], ["O", 0.8664, 0.3295, 0.0689], ["O", 0.0878, 0.4047, 0.9877], ["O", 0.4628, 0.9027, 0.116], ["O", 0.6675, 0.3699, 0.1802], ["O", 0.5198, 0.3054, 0.8424], ["O", 0.9995, 0.0613, 0.656], ["Al", 0.7724, 0.8006, 0.8336], ["O", 0.2495, 0.6879, 0.4274], ["O", 0.4818, 0.4148, 0.329], ["O", 0.9012, 0.5624, 0.0103], ["O", 0.4156, 0.7519, 0.8901], ["O", 0.8257, 0.9108, 0.932], ["Ti", 0.5396, 0.0687, 0.0852], ["Ti", 1.0, 0.6434, 0.689], ["Ti", 0.689, 0.8654, 0.5318], ["O", 0.6268, 0.2077, 0.0196], ["Ti", 0.539, 0.7831, 0.2133], ["O", 0.7044, 0.4522, 0.4344], ["O", 0.6897, 0.4872, 0.9959], ["O", 0.5806, 0.188, 0.3982], ["O", 0.6505, 0.4449, 0.676], ["Ti", 0.5862, 0.5695, 0.4624], ["O", 0.7792, 0.2225, 0.3097], ["Ti", 0.2818, 0.6419, 0.8245], ["Al", 0.9031, 0.0582, 0.9177], ["Ti", 0.1245, 0.9269, 0.1182], ["O", 0.0099, 0.7854, 0.6227], ["O", 0.2581, 0.5539, 0.9779], ["O", 0.7922, 0.0976, 0.7916], ["O", 0.8508, 0.4298, 0.823], ["Ti", 0.8993, 0.5475, 0.3948], ["Al", 0.4707, 0.0741, 0.4271], ["O", 0.8992, 0.5271, 0.5879], ["Ti", 0.067, 0.2201, 0.7175], ["Ti", 0.8083, 0.9368, 0.1441], ["O", 0.8334, 0.5434, 0.2513], ["Al", 0.4033, 0.8947, 0.9642], ["O", 0.6586, 0.0606, 0.1978], ["O", 0.2461, 0.3143, 0.1892], ["O", 0.2487, 0.4235, 0.4762], ["Ti", 0.2925, 0.8675, 0.3737], ["O", 0.3276, 0.2369, 0.374], ["O", 0.4426, 0.4238, 0.0868], ["O", 0.8493, 0.0922, 0.0678], ["Ti", 0.9424, 0.8435, 0.3517], ["Al", 0.7139, 0.0809, 0.3762], ["O", 0.9632, 0.8664, 0.1691], ["O", 0.0087, 0.6771, 0.3614], ["Al", 0.7984, 0.4702, 0.1179], ["O", 0.5045, 0.5198, 0.8723], ["O", 0.3801, 0.1014, 0.5554], ["O", 0.7646, 0.0452, 0.5316], ["Ti", 0.6435, 0.0189, 0.8015], ["Al", 0.2913, 0.1522, 0.2361], ["Ti", 0.4917, 0.4407, 0.7234], ["Al", 0.7903, 0.5677, 0.8913], ["Al", 0.4633, 0.5351, 0.212], ["Al", 0.3143, 0.3935, 0.3245], ["O", 0.4548, 0.5326, 0.5609], ["O", 0.6957, 0.8189, 0.1712], ["O", 0.0059, 0.426, 0.3964], ["O", 0.3872, 0.3053, 0.6679], ["Al", 0.5317, 0.6564, 0.9469], ["O", 0.5708, 0.9653, 0.9384], ["O", 0.4967, 0.6575, 0.1032], ["Ti", 0.0982, 0.9255, 0.5962], ["O", 0.9789, 0.2036, 0.8679], ["O", 0.6787, 0.6954, 0.9059], ["O", 0.2437, 0.9133, 0.5271], ["O", 0.353, 0.0209, 0.3278], ["Al", 0.6315, 0.3343, 0.3398], ["O", 0.073, 0.3795, 0.7156], ["O", 0.6929, 0.8787, 0.713], ["O", 0.8285, 0.977, 0.305], ["O", 0.4174, 0.1496, 0.1376], ["Ti", 0.2995, 0.2371, 0.5388], ["O", 0.8606, 0.6754, 0.7859], ["O", 0.1313, 0.2372, 0.5493], ["Ti", 0.2916, 0.6044, 0.5665], ["O", 0.3026, 0.5426, 0.2529], ["O", 0.3179, 0.5126, 0.7377], ["O", 0.5916, 0.9592, 0.4273], ["O", 0.0513, 0.0021, 0.9658], ["O", 0.1944, 0.8171, 0.2413], ["O", 0.0978, 0.6174, 0.147]]}, "structure_after_r2scan": {"lattice_angstrom": [[11.103, 0.131, 0.114], [0.131, 11.169, 0.118], [0.114, 0.118, 10.87]], "sites_fractional": [["O", 0.4587, 0.8067, 0.3421], ["O", 0.1044, 0.6496, 0.8312], ["O", 0.8782, 0.2738, 0.6332], ["O", 0.2971, 0.7148, 0.6686], ["Ti", 0.1969, 0.0181, 0.8607], ["Ti", 0.7702, 0.2072, 0.1592], ["Al", 0.8116, 0.4135, 0.6739], ["Ti", 0.5742, 0.3564, 0.0082], ["O", 0.3044, 0.2784, 0.93], ["O", 0.0261, 0.9462, 0.4393], ["O", 0.1707, 0.0668, 0.1849], ["Ti", 0.0813, 0.4199, 0.5387], ["O", 0.1146, 0.5814, 0.5818], ["O", 0.8376, 0.7629, 0.4602], ["O", 0.1831, 0.916, 0.7487], ["Ti", 0.2587, 0.3863, 0.035], ["Al", 0.8572, 0.1196, 0.6373], ["O", 0.5547, 0.6091, 0.2922], ["O", 0.2493, 0.9068, 0.9977], ["Al", 0.9461, 0.3487, 0.9433], ["O", 0.2169, 0.1672, 0.7534], ["Al", 0.1772, 0.6641, 0.2692], ["O", 0.5454, 0.1247, 0.7324], ["Ti", 0.3978, 0.2017, 0.8008], ["O", 0.3684, 0.0467, 0.8765], ["O", 0.629, 0.7071, 0.531], ["Ti", 0.073, 0.5801, 0.9923], ["O", 0.8667, 0.3296, 0.0861], ["O", 0.0841, 0.4081, 0.9948], ["O", 0.469, 0.9025, 0.109], ["O", 0.6657, 0.354, 0.1962], ["O", 0.513, 0.3235, 0.8539], ["O", 0.0079, 0.0673, 0.6635], ["Al", 0.7758, 0.7972, 0.842], ["O", 0.2639, 0.6869, 0.4132], ["O", 0.4562, 0.4062, 0.3174], ["O", 0.8949, 0.5574, 0.026], ["O", 0.4191, 0.771, 0.881], ["O", 0.8325, 0.9031, 0.9406], ["Ti", 0.5456, 0.0637, 0.0899], ["Ti", 0.0037, 0.6505, 0.6951], ["Ti", 0.7032, 0.846, 0.5325], ["O", 0.6369, 0.2006, 0.0243], ["Ti", 0.5409, 0.773, 0.2018], ["O", 0.6655, 0.4291, 0.4444], ["O", 0.6806, 0.483, 0.0074], ["O", 0.5782, 0.1782, 0.3986], ["O", 0.6527, 0.4482, 0.6881], ["Ti", 0.5828, 0.5677, 0.4537], ["O", 0.8024, 0.1886, 0.3147], ["Ti", 0.3026, 0.6275, 0.8176], ["Al", 0.9056, 0.0552, 0.9188], ["Ti", 0.1289, 0.9366, 0.1147], ["O", 0.0078, 0.7987, 0.6393], ["O", 0.2538, 0.5484, 0.9722], ["O", 0.7989, 0.0901, 0.793], ["O", 0.8489, 0.429, 0.8339], ["Ti", 0.9086, 0.5764, 0.4016], ["Al", 0.4729, 0.0641, 0.4397], ["O", 0.8949, 0.5267, 0.5855], ["Ti", 0.0608, 0.2322, 0.7191], ["Ti", 0.8078, 0.9263, 0.1416], ["O", 0.8178, 0.5474, 0.2742], ["Al", 0.4084, 0.9064, 0.9558], ["O", 0.661, 0.0493, 0.2044], ["O", 0.2415, 0.3086, 0.1884], ["O", 0.2451, 0.4275, 0.4788], ["Ti", 0.3056, 0.8637, 0.3672], ["O", 0.3116, 0.2326, 0.3809], ["O", 0.4385, 0.4216, 0.0769], ["O", 0.8518, 0.0835, 0.072], ["Ti", 0.9477, 0.8469, 0.354], ["Al", 0.7152, 0.0686, 0.3858], ["O", 0.9685, 0.8754, 0.1722], ["O", 0.0265, 0.6847, 0.3472], ["Al", 0.7923, 0.468, 0.1375], ["O", 0.4764, 0.5598, 0.8376], ["O", 0.3743, 0.0964, 0.5646], ["O", 0.7766, 0.04, 0.5373], ["Ti", 0.6487, 0.021, 0.7885], ["Al", 0.2947, 0.1494, 0.2389], ["Ti", 0.4922, 0.4452, 0.7161], ["Al", 0.7877, 0.5644, 0.9043], ["Al", 0.4448, 0.531, 0.2007], ["Al", 0.2953, 0.3891, 0.3228], ["O", 0.4546, 0.5347, 0.5558], ["O", 0.6975, 0.8067, 0.1605], ["O", 0.0105, 0.4463, 0.3911], ["O", 0.3992, 0.3059, 0.6584], ["Al", 0.526, 0.6679, 0.937], ["O", 0.578, 0.9756, 0.9318], ["O", 0.4804, 0.6569, 0.0935], ["Ti", 0.0994, 0.9299, 0.5975], ["O", 0.9767, 0.2078, 0.8754], ["O", 0.6781, 0.6934, 0.9127], ["O", 0.24, 0.9071, 0.5139], ["O", 0.3657, 0.0201, 0.3297], ["Al", 0.5952, 0.3292, 0.3454], ["O", 0.0648, 0.3903, 0.7176], ["O", 0.7019, 0.87, 0.7125], ["O", 0.8121, 0.9453, 0.3165], ["O", 0.4213, 0.1503, 0.1346], ["Ti", 0.2918, 0.2331, 0.549], ["O", 0.8624, 0.6696, 0.7954], ["O", 0.1211, 0.2492, 0.5475], ["Ti", 0.2865, 0.6005, 0.5585], ["O", 0.283, 0.5366, 0.2391], ["O", 0.3016, 0.5003, 0.7238], ["O", 0.5964, 0.9546, 0.4514], ["O", 0.0553, 0.0032, 0.9586], ["O", 0.2043, 0.8268, 0.2383], ["O", 0.103, 0.6566, 0.1225]]}, "run_times": ["r²SCAN and HSE06 on the channel in our DFT code, 2 runs (3 to 12 atoms): 8 to 30 s each on 16 vCPUs (AMD EPYC, Intel Xeon).", "melt, quench and vibrations of the glass with PET-MAD, 6 runs (112 atoms): 2,667 to 2,996 s each on 4 vCPUs (AMD EPYC).", "r²SCAN relaxation of the glass in our DFT code, 6 runs (112 atoms): 187 to 575 s each on 16 vCPUs (AMD EPYC, Intel Xeon).", "levels of the glass in our DFT code, once with HSE06 and twice with dielectric-dependent PBE0, 6 runs (112 atoms): 313 to 1,207 s each on 16 vCPUs (AMD EPYC, Intel Xeon).", "melt and quench of the film with PET-MAD, 16 runs (138 atoms): 1,746 to 2,521 s each on 4 vCPUs (AMD EPYC).", "relaxation of the sheet on the film with PET-MAD and D3, 16 runs (174 atoms): 382 to 803 s each on 4 vCPUs (AMD EPYC).", "r²SCAN+rVV10 relaxation of the stack in our DFT code, 16 runs (174 atoms): 87 to 188 s each on 16 vCPUs (AMD EPYC, Intel Xeon)."]}